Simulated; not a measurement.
{"formula": "Sn6SiO8", "space_group": "F-43m", "property": "Seebeck coefficient against doping and temperature", "of": {"carriers": "electrons"}, "method": {"name": "Boltzmann equation at a constant relaxation time, on HSE06's bands with spin–orbit coupling, as our own script fitted them to its levels and r²SCAN's", "program": "The DFT code and BoltzTraP2 26.3.1"}, "notes": ["BoltzTraP2 interpolated the bands from 99 k-points that symmetry leaves distinct, and misses further points near the edges by about 1 meV.", "Each mass is that of one parabolic band with as many electrons and the same conductivity or Seebeck coefficient.", "While one sign of carrier conducts, the coefficient depends on how the relaxation time changes with energy, and not on its length. The second set of values has scattering in proportion to the density of states, which in doped crystals missed measurements by more, nearly always falling short, and sometimes had the wrong sign.", "The highest power factor is sought among the dopings of 10¹⁷ to 10²¹ per cm³ that give the coefficient the carriers' own sign, and leave the Fermi level within 0.5 eV of the gap.", "Doping only moves the Fermi level in the static crystal's bands, which is crude at 10²¹ per cm³. Phonon drag and polarons are left out, and whether the crystal can be so doped or so heated isn't calculated.", "The remaining notes are on the crystal's structure and ground state.", "The gap in r²SCAN is typically 20 to 30% too narrow, by our tests."], "caution": "Some of these results are doubtful; see the notes after them.", "structure": {"cell": {"a": 10.358}, "sites": [["Sn", "24f", 0.2411, 0, 0], ["Si", "4c", 0.25, 0.25, 0.25], ["O", "16e", 0.1579, 0.1579, 0.1579], ["O", "16e", 0.8964, 0.8964, 0.8964]], "relaxed_in": "r²SCAN", "starting_structure": "a calculated one from the Open Quantum Materials Database"}, "values": {"net_doping_per_cm3": [1e+18, 1e+19, 1e+20, 1e+21], "seebeck_coefficient_microvolt_per_K": {"300 K": [-516, -320, -141, -37], "600 K": [-607, -409, -218, -67], "900 K": [-657, -459, -264, -89]}, "seebeck_coefficient_with_scattering_by_density_of_states_microvolt_per_K": {"300 K": [-465, -271, -101, -11], "600 K": [-553, -356, -167, -19], "900 K": [-601, -403, -209, -36]}, "conductivity_over_relaxation_time_1e18_per_ohm_m_s": {"300 K": [0.057, 0.57, 5.6, 45], "600 K": [0.053, 0.53, 5.2, 42], "900 K": [0.048, 0.48, 4.7, 36]}, "fermi_level_above_the_conduction_band_bottom_eV": {"300 K": [-0.09, -0.03, 0.05, 0.27], "600 K": [-0.24, -0.12, 0.02, 0.25], "900 K": [-0.41, -0.23, -0.04, 0.22]}, "conductivity_mass_in_electron_masses": {"300 K": [0.49, 0.49, 0.51, 0.62], "600 K": [0.53, 0.53, 0.54, 0.68], "900 K": [0.59, 0.59, 0.61, 0.78]}, "seebeck_mass_in_electron_masses": {"300 K": [1.2, 1.2, 1.2, 1.2], "600 K": [1.2, 1.2, 1.2, 1.2], "900 K": [1.2, 1.2, 1.2, 1.1]}, "highest_power_factor_over_relaxation_time_1e10_W_per_m_K2_s": {"300 K": 11, "600 K": 28, "900 K": 41}, "doping_at_that_power_factor_per_cm3": {"300 K": 1e+20, "600 K": 3e+20, "900 K": 3e+20}, "seebeck_coefficient_at_that_power_factor_microvolt_per_K": {"300 K": -133, "600 K": -147, "900 K": -167}, "gap_of_these_bands_eV": 2.19}, "ground_state": {"method": "r²SCAN", "program": "dft", "energy_above_hull_meV_per_atom": 54, "magnetic_order": "none"}, "notes_on_the_results": {"notes": ["The bands are r²SCAN's, corrected by a fit to HSE06's own levels at 33 k-points. Near the edges the fit misses a point that is left out of it by about 1 meV, on average.", "The bands have a gap of 2.19 eV, against a gap of 1.74 eV in r²SCAN with spin–orbit coupling.", "Within 0.3 eV of their bottom, the conduction bands have minima at L (4 valleys). Valleys with a barrier of under 15 meV between them count as one.", "The remaining notes are on the crystal's structure and ground state.", "Another structure of this formula, a measured one (COD 9010609) in space group P6_3mc, lies 9 meV per atom below the crystal."], "on_the_method": {"known_error": "In our only tests with gaps over 1 eV in r²SCAN, on three oxides and TiCoSb, whose gaps reach 2.2 eV, it fell short of all 14 measured coefficients, typically by a third."}}, "run_times": {"this_property": ["r²SCAN+SOC single point with band energies, 5 runs (15 atoms, 4×4×4 k-mesh): from 12 s (bands at 3 k-points) to 45 s (bands at 65 k-points) on 16 vCPUs (AMD EPYC), summing to 2.1 min.", "Gaussian-process model of a hybrid's correction to the bands, 3 runs: 1 to 2 s each on 4 vCPUs (AMD EPYC), summing to 5 s.", "HSE06+SOC single point with band energies, 2 runs (15 atoms, 16 k-points, light settings): 5.2 min (bands at 12 k-points) and 7.3 min (bands at 18 k-points) on 16 vCPUs (AMD EPYC).", "BoltzTraP2, band interpolation and Boltzmann transport (15 atoms, 10 bands, 99 irreducible k-points): 5 s on 4 vCPUs (AMD EPYC).", "BoltzTraP2, band interpolation and search for valleys (15 atoms, 10 bands, 99 irreducible k-points): 4 s on 4 vCPUs (AMD EPYC).", "Together these used 3.9 vCPU-hours."]}}